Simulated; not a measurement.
{"property": "hyperfine couplings of a paramagnetic defect, as ESR and ENDOR would see them", "host": "θ-Al₂O₃", "formula": "Al2O3", "defect": "Si on a site of Al", "symbol": "Si_Al", "charge": 0, "spin_S": "1/2", "lies_on": "site 1 of Al's 2 kinds (4 O at a mean 1.77 Å in the crystal)", "method": "Every coupling is calculated by DFT, and not measured, in the plane-wave PAW program VASP 6.6.1 (a patched build), with the tensors as in Szász, Hornos, Marsman and Gali (Phys. Rev. B 88, 075202). Each is under its method's name: the screened hybrid HSE06; DD-PBE0, an unscreened hybrid with a share of 1/ε∞ = 0.332 of exact exchange (with ε∞ from r²SCAN in our DFT code); the meta-GGA r²SCAN; or the GGA PBEsol. With less exact exchange a trapped carrier tends to spread further. The cell has 190 sites, on r²SCAN's lattice from our DFT code, with the Γ point alone, a cutoff of 400 eV and the PAW files Al_GW, O and Si_GW. The starting structure and the spin came from an earlier search over sites, shapes and spins, in r²SCAN and HSE06 in our DFT code. HSE06 relaxed it at that spin, aiming at forces under 0.05 eV/Å. Each method was then made self-consistent at that one structure and spin, from HSE06's orbitals. The contact term includes VASP's perturbative term for the core's polarisation at O, which VASP finds with a GGA's potential in every method. It leaves out the frozen core's polarisation at Al and Si. The calculation is scalar-relativistic, with no spin–orbit coupling, and so has no g shift and no orbital term. It has no vibrations either. Nuclear spins, moments and abundances are from EasySpin's table, after Stone (IAEA INDC(NDS)-0658 and 0650).", "lab_check": "For nuclei other than transition-metal guests' own, the method passed its check against 73 measured couplings of 45 centres: HSE06's median error in a coupling's size was 7%, with 65 within 30%. DD-PBE0's was 7%, r²SCAN's 10% and PBEsol's 19%. HSE06's median error in 16 measured quadrupole couplings' sizes was 8%, and 58 of 71 centres had the point group of their source's model. Signs weren't checked, and many of the measured values were read from abstracts or from others' tables. Another 8 measured centres have no finished calculation.", "known_error": "In tests in HSE06 on a few centres, the largest coupling of the atom with the most spin changed by up to 7% in a cell twice as large (5 centres, in SiC, AlN, Si₃N₄ and HfO₂), by up to 3% with a higher cutoff and finer grids (9 centres), and by under 1% when relaxed further (10). In the first two of those tests, weaker couplings changed by up to 11% and 6%. All of those were at the Γ point. For five more centres in smaller cells of InGaZnO₄, In₂O₃ and ZnO, three of them at a mean-value point, the higher cutoff and finer grids changed none by over 4%. In narrower gaps the spin reaches further, and the errors are larger: for Se⁺ in Si, in PBEsol, 512 sites on a mesh changed the nearest Si's coupling by about 20%, and a weaker one by over a factor of two. Each PAW file was tested on a few small radicals or free ions, against all-electron X2C in PySCF in the same functional, with the coupling's operator by our own code. Each isotope below has VASP's error in a for the worst test with s-like spin, and for the worst with pure p or d spin, whose a comes from polarisation alone, where there was such a test. Those errors are percentages of the all-electron HSE06 value, and a positive one lies on the side away from zero. With p or d spin, much of r²SCAN's and PBEsol's difference from HSE06 in a is this error in the core's treatment, so b and the atoms' spins compare the functionals more fairly. The field gradients weren't tested in that way. Quadrupole couplings of B, Zn, Ga, Ge and In may be somewhat off. Searching 61 defects again, with three times the random moves, found a lower state at 7 of their 183 stable charges (4%).", "definitions": "Couplings are for H = S·A·I, with the state's whole spin S, and include the sign of the isotope's magnetic moment. The isotropic part a is the contact term. The axial part b is half of the dipolar principal value of largest size, so an axial tensor has a + 2b along its axis and a − b across it. At g = 2, 28.0 MHz splits a line by 1 mT. Vzz is the electric field gradient's principal value of largest size, and η is |Vxx − Vyy|/|Vzz|. In the methods other than HSE06, b and Vzz are from the principal values whose axes lie nearest to HSE06's. An atom's spin is the net spin, in electrons, of all the space that is nearer to it than to any other atom, so a vacancy's is shared among its neighbours. The parts by angular momentum are those within its PAW sphere, which misses much of a diffuse orbital and can take in some of a neighbour's. Places are in Å from the defect's middle. They and the axes are in the Cartesian frame of the primitive cell below. A small v is a vacancy.", "notes": ["In the search this charge was never the lowest, at any Fermi level in the gap, so it would be seen only out of equilibrium, as after light or irradiation.", "The quadrupole coupling of Al may be somewhat too small, through its PAW file."], "structure_in_HSE06": {"in_words": "One Si lies on a 4-fold site of Al, with 4 O at 1.69 to 1.75 Å.", "atoms_as_element_x_y_z_spin": ["Si 0.00 0.00 0.00 0.37", "O -0.25 -0.24 -1.66 0.08", "O 1.17 1.18 0.36 0.10", "O 0.91 -1.45 0.28 0.00", "O -1.17 -0.25 1.28 0.08", "Al 0.02 2.55 0.02 0.17"]}, "spin_on_all_atoms_by_element": {"HSE06": {"Al": 0.22, "O": 0.41, "Si": 0.37}, "DD-PBE0": {"Al": 0.22, "O": 0.41, "Si": 0.38}, "r²SCAN": {"Al": 0.22, "O": 0.41, "Si": 0.37}, "PBEsol": {"Al": 0.24, "O": 0.43, "Si": 0.33}}, "isotopes": {"²⁹Si": {"I": "1/2", "γ/2π_MHz/T": -8.465, "natural_abundance_percent": 4.6832, "tests_on_radicals": {"with s-like spin": {"all_electron_a_in_HSE06_MHz": -416, "VASP's_error_percent": {"HSE06": 1, "r²SCAN": -5, "PBEsol": 2}}, "with pure p spin": {"all_electron_a_in_HSE06_MHz": -145, "VASP's_error_percent": {"HSE06": 3, "r²SCAN": -15, "PBEsol": 8}}, "VASP's_error_in_b_in_HSE06_percent": -1}}, "¹⁷O": {"I": "5/2", "γ/2π_MHz/T": -5.774, "Q_barn": -0.0256, "natural_abundance_percent": 0.038, "tests_on_radicals": {"with s-like spin": {"all_electron_a_in_HSE06_MHz": -275, "VASP's_error_percent": {"HSE06": 3, "r²SCAN": 15, "PBEsol": 6}}, "with pure p spin": {"all_electron_a_in_HSE06_MHz": -58.8, "VASP's_error_percent": {"HSE06": 5, "r²SCAN": 69, "PBEsol": 19}}, "VASP's_error_in_b_in_HSE06_percent": 2}}, "²⁷Al": {"I": "5/2", "γ/2π_MHz/T": 11.103, "Q_barn": 0.1466, "natural_abundance_percent": 100.0, "tests_on_radicals": {"with s-like spin": {"all_electron_a_in_HSE06_MHz": 640, "VASP's_error_percent": {"HSE06": -1, "r²SCAN": -5, "PBEsol": 0}}, "with pure p spin": {"all_electron_a_in_HSE06_MHz": -118, "VASP's_error_percent": {"HSE06": 4, "r²SCAN": 11, "PBEsol": -4}}, "VASP's_error_in_b_in_HSE06_percent": 0}}}, "about_the_shells": "No symmetry was imposed on the runs. The approximate point group has those of the crystal's operations that keep the nearby atoms within 0.07 Å (0.2 Å in a flexible network, if its bonds match), and the main spins and their couplings within 15%, in HSE06 or on a mesh if one was run. Spins and tensors are averaged over it, since the supercell and its k-point often have less symmetry than the defect. Where they split like nuclei by more than that, the group found is too low. A shell is the nuclei of one element that lie about as far from the defect's middle and whose principal values match within about 5% of the largest, by symmetry or by chance. Its values are their mean, and its place, neighbours and axis are those of one of them. Only the defect's own atoms, those with the most spin and the most strongly coupled are given, and none that lies nearly as close to the defect's image in the next cell. The values are for one frozen structure, whose spin can be gathered on fewer atoms than ESR finds. A real centre that hops or tunnels between like distortions shows their average, and one on another of the host's sites may differ.", "approximate_point_group": "C1", "shells": [{"nucleus": "²⁹Si", "count": 1, "role": "the defect's own and the one with the most spin in HSE06", "place_Å": "0.00 0.00 0.00", "neighbours": "4 O at 1.69 to 1.75 Å", "spin_on_each_atom": {"HSE06": 0.37, "DD-PBE0": 0.376, "r²SCAN": 0.369, "PBEsol": 0.326}, "spin_in_its_sphere_in_HSE06": {"s": 0.066, "p": 0.088, "d": 0.035}, "isotropic_a_MHz": {"HSE06": -632, "DD-PBE0": -632, "r²SCAN": -632, "PBEsol": -604}, "axial_b_MHz": {"HSE06": -35.5, "DD-PBE0": -36.5, "r²SCAN": -35.7, "PBEsol": -29.4}, "principal_values_in_HSE06_MHz": [-703, -596, -596], "axis_of_b_in_HSE06": "-0.60 0.79 -0.12"}, {"nucleus": "¹⁷O", "count": 1, "place_Å": "1.17 1.18 0.36", "from_the_nearest_atom_with_the_most_spin_Å": 1.7, "neighbours": "1 Si at 1.70 Å and 2 Al at 1.82 to 1.83 Å", "spin_on_each_atom": {"HSE06": 0.104, "DD-PBE0": 0.106, "r²SCAN": 0.104, "PBEsol": 0.096}, "spin_in_its_sphere_in_HSE06": {"s": 0.018, "p": 0.064}, "isotropic_a_MHz": {"HSE06": -170, "DD-PBE0": -171, "r²SCAN": -172, "PBEsol": -161}, "core's_part_of_a_in_HSE06_MHz": 8.9, "axial_b_MHz": {"HSE06": -14.7, "DD-PBE0": -15.0, "r²SCAN": -14.9, "PBEsol": -13.0}, "principal_values_in_HSE06_MHz": [-199, -156, -154], "axis_of_b_in_HSE06": "0.96 0.04 0.28", "quadrupole_coupling_eQVzz/h_MHz": {"HSE06": 3.77, "DD-PBE0": 3.76, "r²SCAN": 3.65, "PBEsol": 3.72}, "η_in_HSE06": 0.77}, {"nucleus": "²⁷Al", "count": 1, "place_Å": "0.02 2.55 0.02", "from_the_nearest_atom_with_the_most_spin_Å": 2.56, "neighbours": "4 O at 1.77 to 1.83 Å", "spin_on_each_atom": {"HSE06": 0.167, "DD-PBE0": 0.17, "r²SCAN": 0.164, "PBEsol": 0.15}, "spin_in_its_sphere_in_HSE06": {"s": 0.016, "p": 0.03, "d": 0.018}, "isotropic_a_MHz": {"HSE06": 144, "DD-PBE0": 141, "r²SCAN": 144, "PBEsol": 156}, "axial_b_MHz": {"HSE06": 15.2, "DD-PBE0": 15.4, "r²SCAN": 14.9, "PBEsol": 13.3}, "principal_values_in_HSE06_MHz": [175, 129, 129], "axis_of_b_in_HSE06": "0.52 0.85 0.12", "quadrupole_coupling_eQVzz/h_MHz": {"HSE06": 5.9, "DD-PBE0": 5.97, "r²SCAN": 5.71, "PBEsol": 5.59}, "η_in_HSE06": 0.64}, {"nucleus": "¹⁷O", "count": 1, "place_Å": "-0.26 -0.24 -1.66", "from_the_nearest_atom_with_the_most_spin_Å": 1.69, "neighbours": "1 Si at 1.69 Å and 2 Al at 1.88 to 1.92 Å", "spin_on_each_atom": {"HSE06": 0.076, "DD-PBE0": 0.076, "r²SCAN": 0.075, "PBEsol": 0.072}, "spin_in_its_sphere_in_HSE06": {"s": 0.012, "p": 0.041}, "isotropic_a_MHz": {"HSE06": -117, "DD-PBE0": -117, "r²SCAN": -120, "PBEsol": -119}, "core's_part_of_a_in_HSE06_MHz": 5.35, "axial_b_MHz": {"HSE06": -9.38, "DD-PBE0": -9.55, "r²SCAN": -9.47, "PBEsol": -8.47}, "principal_values_in_HSE06_MHz": [-136, -108, -108], "axis_of_b_in_HSE06": "-0.25 0.57 0.78", "quadrupole_coupling_eQVzz/h_MHz": {"HSE06": 3.82, "DD-PBE0": 3.82, "r²SCAN": 3.68, "PBEsol": 3.65}, "η_in_HSE06": 0.89}, {"nucleus": "¹⁷O", "count": 1, "place_Å": "-1.17 -0.25 1.28", "from_the_nearest_atom_with_the_most_spin_Å": 1.75, "neighbours": "1 Si at 1.75 Å and 3 Al at 1.99 to 2.07 Å", "spin_on_each_atom": {"HSE06": 0.078, "DD-PBE0": 0.078, "r²SCAN": 0.076, "PBEsol": 0.073}, "spin_in_its_sphere_in_HSE06": {"s": 0.012, "p": 0.042}, "isotropic_a_MHz": {"HSE06": -115, "DD-PBE0": -114, "r²SCAN": -117, "PBEsol": -117}, "core's_part_of_a_in_HSE06_MHz": 5.69, "axial_b_MHz": {"HSE06": -9.63, "DD-PBE0": -9.82, "r²SCAN": -9.64, "PBEsol": -8.62}, "principal_values_in_HSE06_MHz": [-135, -106, -105], "axis_of_b_in_HSE06": "-0.36 -0.56 0.74", "quadrupole_coupling_eQVzz/h_MHz": {"HSE06": -2.97, "DD-PBE0": -2.98, "r²SCAN": -2.92, "PBEsol": -2.91}, "η_in_HSE06": 0.27}, {"nucleus": "²⁷Al", "count": 1, "place_Å": "2.97 1.24 0.65", "from_the_nearest_atom_with_the_most_spin_Å": 3.28, "neighbours": "6 O at 1.82 to 2.01 Å", "spin_on_each_atom": {"HSE06": 0.017, "DD-PBE0": 0.017, "r²SCAN": 0.018, "PBEsol": 0.018}, "spin_in_its_sphere_in_HSE06": {"s": 0.009, "p": 0.008, "d": 0.003}, "isotropic_a_MHz": {"HSE06": 83.2, "DD-PBE0": 78.2, "r²SCAN": 87.0, "PBEsol": 99.4}, "axial_b_MHz": {"HSE06": 3.73, "DD-PBE0": 3.75, "r²SCAN": 3.7, "PBEsol": 3.36}, "principal_values_in_HSE06_MHz": [90.7, 79.5, 79.5], "axis_of_b_in_HSE06": "1.00 0.04 0.07", "quadrupole_coupling_eQVzz/h_MHz": {"HSE06": -5.15, "DD-PBE0": -5.22, "r²SCAN": -4.94, "PBEsol": -4.69}, "η_in_HSE06": 0.88}, {"nucleus": "¹⁷O", "count": 1, "place_Å": "-0.29 2.72 -1.71", "from_the_nearest_atom_with_the_most_spin_Å": 3.22, "neighbours": "3 Al at 1.77 to 1.85 Å", "spin_on_each_atom": {"HSE06": 0.036, "DD-PBE0": 0.037, "r²SCAN": 0.036, "PBEsol": 0.035}, "spin_in_its_sphere_in_HSE06": {"s": 0.005, "p": 0.016}, "isotropic_a_MHz": {"HSE06": -45.6, "DD-PBE0": -44.9, "r²SCAN": -47.5, "PBEsol": -49.5}, "core's_part_of_a_in_HSE06_MHz": 2.15, "axial_b_MHz": {"HSE06": -3.91, "DD-PBE0": -4.0, "r²SCAN": -4.11, "PBEsol": -3.52}, "principal_values_in_HSE06_MHz": [-53.4, -41.8, -41.6], "axis_of_b_in_HSE06": "-0.19 -0.68 0.71", "quadrupole_coupling_eQVzz/h_MHz": {"HSE06": 2.88, "DD-PBE0": 2.88, "r²SCAN": 2.73, "PBEsol": 2.72}, "η_in_HSE06": 0.1}, {"nucleus": "²⁷Al", "count": 1, "place_Å": "0.02 -1.68 -2.83", "from_the_nearest_atom_with_the_most_spin_Å": 3.29, "neighbours": "6 O at 1.86 to 2.00 Å", "spin_on_each_atom": {"HSE06": 0.011, "DD-PBE0": 0.01, "r²SCAN": 0.011, "PBEsol": 0.012}, "spin_in_its_sphere_in_HSE06": {"s": 0.005, "p": 0.004, "d": 0.001}, "isotropic_a_MHz": {"HSE06": 47.5, "DD-PBE0": 43.7, "r²SCAN": 50.5, "PBEsol": 62.0}, "axial_b_MHz": {"HSE06": 2.22, "DD-PBE0": 2.21, "r²SCAN": 2.2, "PBEsol": 2.03}, "principal_values_in_HSE06_MHz": [51.9, 45.3, 45.3], "axis_of_b_in_HSE06": "-0.12 0.80 0.59", "quadrupole_coupling_eQVzz/h_MHz": {"HSE06": 2.59, "DD-PBE0": 2.6, "r²SCAN": 2.44, "PBEsol": 2.61}, "η_in_HSE06": 0.32}], "agreement_between_methods": {"about": "Each is against HSE06. The overlap is 1 − Σ|s − s′|/Σ(|s| + |s′|) over all atoms, and is 1 where their spins are the same. The counts and the mean are over the shells above that have a principal value of 5 MHz or more in HSE06, and the mean is of the changes' sizes, in the principal value whose axis lies nearest to that of HSE06's largest.", "DD-PBE0": {"overlap_of_the_atoms'_spins": 0.99, "shells_with_the_same_sign_of_a": "8 of 8", "same_strongest_shell": true, "mean_change_in_the_largest_principal_value_percent": 2}, "r²SCAN": {"overlap_of_the_atoms'_spins": 0.99, "shells_with_the_same_sign_of_a": "8 of 8", "same_strongest_shell": true, "mean_change_in_the_largest_principal_value_percent": 2}, "PBEsol": {"overlap_of_the_atoms'_spins": 0.92, "shells_with_the_same_sign_of_a": "8 of 8", "same_strongest_shell": true, "mean_change_in_the_largest_principal_value_percent": 8}}, "host_crystal": {"space_group": "C2/m", "primitive_cell_Å": ["0.0000 2.9100 0.0000", "-1.3533 0.0000 5.4554", "5.9045 -1.4550 -0.0128"], "supercell_matrix": [[4, -1, 0], [1, -1, -2], [3, 2, 1]], "nearest_image_Å": 12.9}, "run_times": ["a rough start in PBEsol or PBEsol+U, an HSE06 relaxation, and the couplings in HSE06 and then in the three other methods, in VASP (190 atoms): 6,007 s on 16 vCPUs (AMD EPYC)."]}